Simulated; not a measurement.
{"formula": "C7H4BrF2NO", "space_group": "P2_12_12_1", "property": "spin–orbit splittings at the band edges", "method": {"name": "r²SCAN with spin–orbit coupling", "program": "dft", "known_error": "In our tests on 11 semiconductors with no atom heavier than tellurium, r²SCAN's split-off energies were typically 5% under the measured ones (in Carrier and Wei, arXiv:cond-mat/0403409), while its gaps are usually too narrow, and its spin splittings have had only one test against measurement (Sakano et al., arXiv:1205.3005)."}, "notes": ["The bands, and so the gap, were made self-consistent with spin–orbit coupling, with no atom moved.", "Coordinates of k are in the reciprocal axes of the conventional cell.", "The remaining notes are on the crystal's structure and ground state.", "In a crystal of molecules, the gap in r²SCAN+rVV10 was typically 35 to 45% narrower than by G₀W₀ in our tests."], "values": {"r²SCAN_gap_without_the_coupling_eV": 4.11, "r²SCAN_gap_with_the_coupling_eV": 4.1, "valence_top_at": "near k = (0.08, 0.42, 0)", "conduction_bottom_at": "Γ", "valence_spin_splitting_meV": 8, "valence_spin_splitting_coefficient_α_eV_Å": "under 0.05", "conduction_spin_splitting_meV": 0, "conduction_spin_splitting_coefficient_α_eV_Å": "under 0.05"}, "structure": {"cell": {"a": 4.48, "b": 11.005, "c": 14.757}, "sites": [["C", "4a", 0.0367, 0.0902, 0.0704], ["C", "4a", 0.0335, 0.2411, 0.1852], ["C", "4a", 0.0776, 0.6986, 0.3964], ["C", "4a", 0.1416, 0.9278, 0.6967], ["C", "4a", 0.1962, 0.2466, 0.3903], ["C", "4a", 0.2565, 0.0254, 0.1157], ["C", "4a", 0.251, 0.1796, 0.2347], ["H", "4a", 0.0911, 0.2797, 0.6718], ["H", "4a", 0.1574, 0.0595, 0.5901], ["H", "4a", 0.2465, 0.7502, 0.4319], ["H", "4a", 0.1713, 0.7269, 0.9498], ["O", "4a", 0.0773, 0.7394, 0.1062], ["N", "4a", 0.1349, 0.7778, 0.8171], ["Br", "4a", 0.1086, 0.5279, 0.5407], ["F", "4a", 0.0729, 0.4873, 0.7582], ["F", "4a", 0.0689, 0.8469, 0.2827]], "relaxed_in": "r²SCAN+rVV10", "starting_structure": "a measured one from the Crystallography Open Database"}, "ground_state": {"method": "r²SCAN+rVV10", "program": "dft", "energy_above_hull_meV_per_atom": 292, "magnetic_order": "none"}, "notes_on_the_results": {"notes": ["Without the coupling, neither edge is a threefold level that lies clear of the other bands, so no split-off energy is given.", "Spins at the valence edge: the next level's spin isn't opposed to the edge's. The edge and the nearest level with an opposed spin lie 8.2 meV apart. The edge lies 0.126 Å⁻¹ from the zone-boundary point k = (0, 0.5, 0), where time reversal makes them meet, and 4.1 meV higher than the band there. Near that point they have no splitting that is linear in k, or one with a coefficient under 0.05 eV Å. The fit gives about 0.026, which is too small to be resolved here.", "Spins at the conduction edge: the band's two branches lie within 1 meV of each other. Near Γ they have no splitting that is linear in k, or one with a coefficient under 0.05 eV Å. The fit gives about 0.018, which is too small to be resolved here.", "The remaining notes are on the crystal's structure and ground state.", "Its volume ends 8% smaller than in the measured structure from which it began. The calculation leaves out thermal and zero-point expansion."]}, "run_times": {"this_property": ["r²SCAN single point (64 atoms, 12 k-points): 50 s on 4 vCPUs (Intel Xeon).", "r²SCAN single point (64 atoms, 60 k-points): 26 s on 16 vCPUs (Intel Xeon).", "r²SCAN single point with band energies, 2 runs (64 atoms, 12 k-points): 37 s (bands at 19 k-points) and 67 s (bands at 46 k-points) on 16 vCPUs (Intel Xeon).", "r²SCAN+SOC single point with band energies (64 atoms, 12 k-points, with a search for the band edges over many further k-points): 5.4 min on 16 vCPUs (Intel Xeon).", "Together these used 2.1 vCPU-hours."]}}